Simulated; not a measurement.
{"formula": "Cu2MgBr4", "space_group": "I-42m", "property": "effective masses", "method": {"name": "r²SCAN+rVV10 without spin–orbit coupling or phonons, as the bare bands' conductivity masses, averaged over each edge's carriers at 300 K", "program": "The DFT code and BoltzTraP2 26.3.1"}, "notes": ["A carrier's mass is the harmonic mean over directions.", "The distance to the next band is the least at one k-point, among the states within 0.1 eV of the edge.", "Spin–orbit coupling splits a degenerate valence top, and can make the holes' density-of-states mass lighter.", "The remaining notes are on the crystal's structure and ground state.", "r²SCAN binds monovalent Cu in halides too weakly against divalent Cu and the metal, by 0.3 to 0.5 eV for each Cu atom in our tests against measurement. So it makes the real CuCl, CuBr and CuI unstable, and halides with less Cu too stable.", "r²SCAN+rVV10 puts Cu's and Ag's filled d levels too high, so such a compound's gap is typically 1 to 2 eV too narrow, and can close."], "caution": "Some of these results are doubtful; see the notes after them.", "structure": {"cell": {"a": 5.642, "c": 11.125}, "sites": [["Cu", "4d", 0, 0.5, 0.25], ["Mg", "2a", 0, 0, 0], ["Br", "8i", 0.2375, 0.2375, 0.3762]], "relaxed_in": "r²SCAN+rVV10", "starting_structure": "a calculated one, made by putting other elements into a structure from the Materials Project or the Crystallography Open Database and relaxing it with the learned potential PET-OMat"}, "values": {"electron_mass_mₑ": 0.28, "electron_masses_by_direction_mₑ": {"in the ab plane": 0.28, "along c": 0.29}, "electron_density_of_states_mass_mₑ": 0.28, "effective_density_of_conduction_states_at_300_K_per_cm3": 3.7e+18, "conduction_bottom_at": "Γ", "distance_to_the_next_conduction_band_eV": 1.69, "hole_mass_mₑ": 2.8, "hole_masses_by_direction_mₑ": {"in the ab plane": 2.2, "along c": 6.1}, "hole_density_of_states_mass_mₑ": 4.6, "effective_density_of_valence_states_at_300_K_per_cm3": 2.5e+20, "valence_top_at": "Γ", "distance_to_the_next_valence_band_eV": 0.0}, "ground_state": {"method": "r²SCAN+rVV10", "program": "dft", "energy_above_hull_meV_per_atom": 76, "magnetic_order": "none"}, "notes_on_the_results": {"notes": ["Two bands meet at the valence top, to within 5 meV.", "The gap of these bands, 1.88 eV, is well under HSE06's with spin–orbit coupling, 3.17, so a light band's mass is probably too light."], "on_the_method": {"known_error": "These bands' gap is far from HSE06's, which our tests don't cover, and a light band's mass can then be off by a factor of two or more."}}, "run_times": {"this_property": ["r²SCAN+rVV10 single point with band energies, 3 runs (7 atoms, 75 k-points): from 9 s (bands at 1 k-point) to 20 s (bands at 38 k-points) on 4 vCPUs (Intel Xeon), summing to 45 s.", "r²SCAN+rVV10 single point with band energies, 4 runs (7 atoms, 75 k-points): from 9 s (bands at 320 k-points) to 13 s (bands at 250 k-points) on 16 vCPUs (Intel Xeon), summing to 46 s.", "BoltzTraP2, band interpolation and Boltzmann transport (7 atoms, 5 bands, 493 irreducible k-points): 18 s on 4 vCPUs (AMD EPYC).", "Together these used 16 vCPU-minutes."]}}